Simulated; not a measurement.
{"conductor": "RuAl (CsCl type)", "grain_boundary": "asymmetric 35.4° boundary (1 -4 1)/(-11 -4 5) (Σ27)", "guest": "Al in place of Ru", "series": ["Al in place of Ru at the asymmetric 35.4° boundary (1 -4 1)/(-11 -4 5) (Σ27) of RuAl (CsCl type)", "7.06 guests per nm² at the asymmetric 35.4° boundary (1 -4 1)/(-11 -4 5) (Σ27) of RuAl (CsCl type)"], "method_of_the_energies": "Plane-wave PAW DFT in our DFT code, at 0 K, without vibrations or spin–orbit coupling. The periodic cell has 270 atoms, and two boundaries about 16 Å apart, which an inversion makes alike. r²SCAN relaxed its atoms (to 0.015 eV/Å, on a coarser mesh, and without the program's test for saddles) and its third vector. The energies are single points on a mesh of 18 k-points in the whole zone, in a single layer along the normal, with a Gaussian smearing of 0.15 eV extrapolated to none, and with the search for lower electronic states on. Those in PBEsol and RPBE are on r²SCAN's structures, scaled evenly to each method's own bulk volume. The plane waves fade out smoothly around 450 eV in r²SCAN, 450 eV in PBEsol and 450 eV in RPBE. The segregation energy is the mean cost of moving a guest to the boundary from the perfect crystal, so a negative one favours the boundary. In the perfect crystal the guest is the same antisite, which needn't be the way in which the crystal takes up that excess. That cell is fixed, and has 144 sites and 70 k-points. Any of the host's formula units that are gained or lost count at the bulk's energy. The clean boundary has the same cutoffs and k-points.", "method_of_the_resistance": "Landauer transmission at zero bias between two semi-infinite perfect crystals, from plane-wave PAW DFT in our DFT code, in r²SCAN, PBEsol and LAK (the meta-GGA of Lebeda, Aschebrock and Kümmel), all on one structure. The junction's potential comes from a slab of 392 atoms, with about 15 Å or more of each crystal, k-points that span 38 Å or more, a Gaussian smearing of 0.1 eV and no search for lower electronic states. Each crystal's potential comes from a bulk run of its own. The plane waves fade out smoothly around 450 eV in r²SCAN, 360 eV in PBEsol and 570 eV in LAK. The conductance per area, G, is averaged over the electrons' energies at 300 K, with the atoms at rest, and is summed over 42 inequivalent k-points in r²SCAN, on a fixed mesh of 10×8. With G₁ and G₂ the perfect crystals' ballistic conductances, the specific resistance is 1/G − (1/G₁ + 1/G₂)/2, a formula that takes the arriving electrons' directions to be randomised. 1 fΩ m² is 10⁻¹⁵ Ω m². The junction is one boundary of the periodic cell, cut midway to the next on each side, and not relaxed again. The program's second, refined self-consistent run was left out.", "structure_found_by": "The clean boundary is the lowest that r²SCAN relaxed after a search on learned potentials. Each of its repeats was given 8 guests. 4 independent searches, and one more from their best, made 20,018 trials on the learned NEP89 and PET-MAD-XS, many with annealing, that varied the guests' places and the host's atoms. The learned PET-MAD ranked the best, and another learned potential annealed the lowest again. r²SCAN relaxed 17 candidates, and this is the lowest that ended soundly, as the relaxation's mesh ranked them. No larger repeat was tried, and the search kept the boundary to a layer about 10 Å thick. The host could rebuild, so the added resistance includes any change of the host's own form, and the segregation energy any gain that the clean boundary's search had missed. A guest here is one more Al atom and one Ru atom fewer, on no fixed site.", "tests": "For three lone O and C atoms at such boundaries in Ru and Cu, finer meshes at the boundary changed the segregation energy by at most 0.025 eV (2.5%). A finer sum over k-points, with 15 Å of each crystal in place of 11, changed the added resistance by at most 3% of itself. Thicker grains weren't tested with a guest. Without one, grains about 1.7 times as thick changed the resistance by 7% in MoSi2, by 4% in Cu and by under 2% in seven other conductors. On 15 ordered grain boundaries in 11 conductors, 25 Å of each crystal in the slab changed the resistance by at most 0.5%. As a second code, SIESTA with TBtrans repeated 21 of our smaller general boundaries and faults in PBEsol, on the same structures and by the same formula. Of those, 9 had guests, and all were drawn at random. Our DFT code's whole resistance differed from SIESTA's by a median 0.9%, and by at most 19%.", "lab_check": "We found no usable measurement of what a known amount of an impurity adds to a boundary's resistance. On elemental metals' clean boundaries this method missed its lab check, as in earlier studies, since real polycrystals resisted up to several times as much. These energies haven't been compared with measurements.", "geometry": {"chosen": "At random, from the boundaries with unlike planes on the two sides that fit a small periodic cell, are turned by over 15° and lie over 10° from a symmetric one, leaving out those near Σ3 to Σ11. It stands for a general boundary, but isn't a draw from a real film's.", "lower grain": {"plane": "(1 -4 1)", "along_x": "[-1 -1 -3]"}, "upper grain": {"plane": "(-11 -4 5)", "along_x": "[-1 -1 -3]"}, "disorientation_deg": 35.4, "that_smallest_equivalent_rotation's_axis_from_the_boundary's_normal_deg": 18, "sigma": 27, "largest_strain_of_either_grain_in_the_plane_percent": 0.0, "r²SCAN_lattice_constants_A": [2.983, 2.983, 2.983]}, "doubts": ["The added resistance includes any change of the host's own form, which wasn't told apart from the guests' effect.", "Some of these results are doubtful; see the notes after them."], "guests_per_nm2": 7.06, "Al_atoms_beyond_the_formula's_per_nm2": 14.1, "segregation_energy_eV": {"r²SCAN": -0.73, "PBEsol": -0.87, "RPBE": -0.79}, "resistance": {"r²SCAN": {"specific_resistance_fOhm_m2": 2.86, "conductance_per_fOhm_m2": 0.2773, "perfect_crystal's_ballistic_conductance_per_fOhm_m2": {"lower grain": 1.31, "upper grain": 1.36}, "percent_of_channels_reflected": {"lower grain": 78.8, "upper grain": 79.6}, "percent_that_must_reflect_for_want_of_a_channel_at_the_same_wavevector_of_this_cell": {"lower grain": 2.0, "upper grain": 6.0}, "change_in_the_resistance_on_every_other_k_point_percent": 0.1}, "PBEsol": {"specific_resistance_fOhm_m2": 2.7, "conductance_per_fOhm_m2": 0.2901, "perfect_crystal's_ballistic_conductance_per_fOhm_m2": {"lower grain": 1.32, "upper grain": 1.36}, "percent_of_channels_reflected": {"lower grain": 78.0, "upper grain": 78.6}, "percent_that_must_reflect_for_want_of_a_channel_at_the_same_wavevector_of_this_cell": {"lower grain": 2.0, "upper grain": 5.0}, "change_in_the_resistance_on_every_other_k_point_percent": -0.2}, "LAK": {"specific_resistance_fOhm_m2": 3.03, "conductance_per_fOhm_m2": 0.264, "perfect_crystal's_ballistic_conductance_per_fOhm_m2": {"lower grain": 1.3, "upper grain": 1.35}, "percent_of_channels_reflected": {"lower grain": 79.7, "upper grain": 80.4}, "percent_that_must_reflect_for_want_of_a_channel_at_the_same_wavevector_of_this_cell": {"lower grain": 2.0, "upper grain": 6.0}, "change_in_the_resistance_on_every_other_k_point_percent": 0.4}}, "its_range_across_methods_as_percent_of_their_mean": 11.6, "resistivity_that_one_such_boundary_across_a_line_every_10_nm_would_add_uOhm_cm": {"r²SCAN": 28.6, "PBEsol": 27.0, "LAK": 30.3}, "the_clean_boundary": {"r²SCAN_energy_J_m2": 1.78, "specific_resistance_fOhm_m2": {"r²SCAN": 1.66, "PBEsol": 1.56, "LAK": 1.77}}, "added_resistance": {"fOhm_m2": {"r²SCAN": 1.2, "PBEsol": 1.14, "LAK": 1.26}, "as_percent_of_the_clean": {"r²SCAN": 72.5, "PBEsol": 72.6, "LAK": 71.2}, "agreement": "Every method has the resistance rise.", "fOhm_m2_on_every_other_k_point": {"r²SCAN": 1.2, "PBEsol": 1.13, "LAK": 1.27}}, "the_boundary": {"about": "In r²SCAN, against the perfect crystal with as many atoms, so that the excess volume and the changes in pairs include the change of composition. An atom is disturbed if its dozen or so nearest neighbours lie, as a root mean square, over 0.26 Å from their places on either side, where one of the wrong element counts as missing. A guest's neighbours reach to 1.25 times its shortest bond to another element, allowing for the atoms' sizes.", "the_guest_in_the_bulk": {"sort": "in an atom's place", "neighbours_A": [["Al", 2.72], ["Al", 2.72], ["Al", 2.72], ["Al", 2.72], ["Al", 2.73], ["Al", 2.73], ["Al", 2.73], ["Al", 2.73], ["Ru", 2.87], ["Ru", 2.87], ["Ru", 2.87], ["Ru", 2.87], ["Ru", 2.87], ["Ru", 2.88]], "Voronoi_volume_A3": 14.4, "Bader_charge_e": 0.77}, "host's_atoms_gained_by_each_repeat": 4, "with_the_guests": {"repeat's_area_A2": 113.3, "excess_volume_A3_per_A2": 0.44, "disturbed_atoms_per_nm2": 63.6, "thickness_of_their_layer_A": 10.3, "change_in_pairs_within_2.78_A_per_nm2": {"Al–Al": 46.8, "Al–Ru": -60.0, "Ru–Ru": 0.9}, "shortest_distances_A": {"Al–Al": {"here": 2.54, "in_the_bulk": 2.98}, "Al–Ru": {"here": 2.37, "in_the_bulk": 2.58}, "Ru–Ru": {"here": 2.75, "in_the_bulk": 2.98}}, "roomiest_hole's_distance_to_its_atoms_A": {"here": 2.07, "in_the_bulk": 1.67}}, "clean": {"repeat's_area_A2": 113.3, "excess_volume_A3_per_A2": 0.39, "disturbed_atoms_per_nm2": 41.5, "thickness_of_their_layer_A": 7.6, "change_in_pairs_within_2.78_A_per_nm2": {"Al–Al": 8.8, "Al–Ru": -36.2, "Ru–Ru": 13.2}, "shortest_distances_A": {"Al–Al": {"here": 2.59, "in_the_bulk": 2.98}, "Al–Ru": {"here": 2.34, "in_the_bulk": 2.58}, "Ru–Ru": {"here": 2.5, "in_the_bulk": 2.98}}, "roomiest_hole's_distance_to_its_atoms_A": {"here": 2.19, "in_the_bulk": 1.67}}}, "structure": {"repeat_in_the_plane_A": [[9.8936, 0.0, 0.0], [-4.4971, 11.4477, 0.0]], "lower_crystal": {"fills_the_heights_below_A": -0.352, "vectors_A": [[1.7988, 3.8159, 0.0], [-8.0948, 3.8159, 0.0], [-2.6983, -1.06, 0.7031]], "atoms_A": [["Ru", 5.846, 6.572, 0.703], ["Al", 3.598, 7.632, 0.0]]}, "atoms_between_A": [["Ru", -1.348, 7.638, -0.009], ["Al", 3.602, 7.645, -0.007], ["Al", 0.0, 0.0, 0.0], ["Ru", 4.947, 0.0, 0.0], ["Al", 1.794, 3.803, 0.007], ["Ru", 6.745, 3.81, 0.009], ["Al", 0.913, 6.562, 0.683], ["Al", 2.708, 10.386, 0.696], ["Ru", -2.258, 10.392, 0.697], ["Ru", 5.846, 6.581, 0.7], ["Ru", 4.045, 2.754, 0.706], ["Al", -0.912, 2.745, 0.731], ["Al", 0.019, 9.34, 1.386], ["Al", -1.798, 5.494, 1.395], ["Ru", 3.157, 5.522, 1.399], ["Ru", 4.958, 9.337, 1.4], ["Al", 6.294, 1.698, 1.422], ["Ru", 1.334, 1.687, 1.422], ["Ru", 2.26, 8.276, 2.106], ["Al", 3.612, 0.647, 2.108], ["Al", -2.698, 8.266, 2.108], ["Ru", 0.441, 4.438, 2.109], ["Al", 5.396, 4.433, 2.112], ["Ru", 8.53, 0.62, 2.159], ["Ru", -0.415, 7.196, 2.747], ["Al", 2.707, 3.408, 2.788], ["Ru", 1.382, 11.027, 2.809], ["Al", 4.511, 7.231, 2.811], ["Al", -3.63, 11.032, 2.846], ["Ru", 7.627, 3.383, 2.849], ["Ru", -1.329, 9.975, 3.463], ["Ru", 6.758, 6.13, 3.481], ["Al", 1.806, 6.142, 3.484], ["Al", 3.636, 9.939, 3.551], ["Al", -0.068, 2.304, 3.554], ["Ru", 4.947, 2.318, 3.564], ["Ru", 4.034, 5.095, 4.191], ["Al", 0.878, 8.916, 4.204], ["Ru", 2.232, 1.334, 4.215], ["Al", -0.932, 5.093, 4.219], ["Al", 7.171, 1.314, 4.302], ["Ru", 5.881, 8.89, 4.31], ["Al", -1.704, 7.819, 4.745], ["Ru", 1.293, 4.008, 4.882], ["Al", 4.477, 0.209, 4.886], ["Al", 6.239, 4.051, 4.987], ["Ru", 3.169, 7.803, 4.987], ["Ru", 9.413, 0.213, 5.238], ["Al", -2.669, 10.702, 5.369], ["Al", 5.406, 6.701, 5.488], ["Al", 3.604, 3.056, 5.557], ["Ru", 0.46, 6.779, 5.563], ["Ru", 2.195, 10.62, 5.604], ["Ru", 8.446, 3.024, 5.746], ["Al", 2.607, 5.564, 6.236], ["Al", 0.799, 2.037, 6.245], ["Al", 4.368, 9.482, 6.315], ["Ru", -2.265, 5.892, 6.378], ["Ru", -0.685, 9.642, 6.455], ["Ru", 5.612, 1.897, 6.598], ["Al", 1.693, 8.493, 6.836], ["Al", -2.997, 8.592, 6.861], ["Al", 0.076, 4.717, 7.0], ["Al", 7.796, 0.979, 7.128], ["Ru", 4.878, 4.832, 7.146], ["Al", 3.073, 0.787, 7.42], ["Al", -0.689, 7.352, 7.644], ["Al", 0.959, 11.098, 7.661], ["Al", -4.229, 11.203, 7.668], ["Al", 3.951, 7.289, 7.712], ["Al", 7.07, 3.799, 7.714], ["Ru", 2.347, 3.243, 7.742], ["Ru", 1.563, 6.398, 8.425], ["Al", 6.589, 6.613, 8.515], ["Ru", 5.487, 9.049, 8.828], ["Al", 4.837, 2.717, 8.89], ["Ru", 0.74, 9.069, 9.007], ["Al", 0.232, 2.934, 9.044], ["Ru", -1.218, 5.076, 9.158], ["Al", 3.501, 4.983, 9.175], ["Al", 3.143, 9.842, 9.228], ["Al", -1.795, 9.767, 9.3], ["Ru", 1.437, 0.659, 9.521], ["Ru", 6.44, 0.589, 9.731], ["Ru", 5.873, 4.937, 10.118], ["Al", -0.415, 7.263, 10.207], ["Al", 4.708, 7.22, 10.254], ["Al", 8.883, 0.828, 10.34], ["Al", 7.344, 2.984, 10.425], ["Al", 1.056, 5.061, 10.441], ["Ru", 2.554, 3.023, 10.475], ["Al", 3.797, 0.896, 10.607], ["Ru", -2.807, 7.775, 10.987], ["Al", 5.833, 10.073, 11.056], ["Al", 2.006, 7.889, 11.071], ["Al", 0.598, 10.159, 11.106], ["Ru", 3.231, 5.747, 11.474], ["Ru", -0.294, 3.299, 11.518], ["Al", -1.771, 5.479, 11.596], ["Al", 4.563, 3.658, 11.776], ["Ru", -1.852, 10.576, 11.981], ["Al", 1.276, 1.336, 12.031], ["Al", 5.972, 1.397, 12.097], ["Al", 3.0, 10.638, 12.111], ["Ru", 4.242, 8.466, 12.253], ["Ru", 0.546, 6.231, 12.559], ["Al", -0.84, 8.326, 12.586], ["Al", 5.584, 6.17, 12.587], ["Ru", 6.837, 3.804, 12.833], ["Al", 1.956, 3.992, 12.877], ["Ru", 3.506, 1.817, 13.062], ["Al", 8.399, 1.862, 13.222], ["Ru", 5.173, 11.124, 13.222], ["Ru", 1.483, 8.984, 13.363], ["Al", -3.393, 8.854, 13.439], ["Al", 0.08, 11.056, 13.571], ["Al", 2.814, 6.782, 13.775], ["Ru", -2.132, 6.628, 13.82], ["Al", -0.73, 4.481, 14.003], ["Ru", 4.193, 4.578, 14.062], ["Ru", 0.666, 2.346, 14.282], ["Ru", 6.884, 0.229, 14.372], ["Al", 2.019, 0.137, 14.436], ["Al", 5.516, 2.422, 14.531], ["Al", 3.715, 9.433, 14.647], ["Ru", -1.234, 9.367, 14.772], ["Ru", 5.085, 7.243, 14.911], ["Al", 0.166, 7.216, 14.958], ["Ru", 1.5, 5.039, 15.207], ["Al", 6.422, 5.007, 15.256], ["Al", 2.903, 2.858, 15.434], ["Ru", 7.824, 2.858, 15.501], ["Al", 9.13, 0.645, 15.659], ["Ru", 4.196, 0.653, 15.761], ["Ru", 5.994, 9.879, 15.766], ["Al", 1.052, 9.896, 15.862], ["Ru", 2.394, 7.735, 16.131], ["Al", -2.569, 7.667, 16.152]], "upper_crystal": {"fills_the_heights_above_A": 16.262, "vectors_A": [[-9.8936, 0.0, 0.0], [4.4971, -11.4477, 0.0], [-3.5977, -2.1906, 0.2344]], "atoms_A": [["Ru", -0.297, 8.213, 17.316], ["Al", -2.546, 7.719, 16.145]]}}, "notes_on_the_results": {"doubts": ["Fewer than two of the independent searches ended on a form that r²SCAN puts within 0.03 J/m² of this one, so a lower one may well exist.", "Atoms in the middle between the two boundaries lie up to 0.3 Å from the crystal's sites, so the junction is strained where it meets the perfect crystals, and a longer cell may give other values.", "In r²SCAN: a crystal's potential in the slab strays from its bulk's by over 0.15 eV somewhere, so the slab may be too short."]}, "run_times": ["search for the boundary's low forms, on the learned potentials NEP89, PET-MAD-XS and PET-MAD, 5 runs: 6,227 to 6,295 s each on 32 vCPUs (Intel Xeon).", "anneals by molecular dynamics, and relaxations with a learned potential, and not DFT, 3 runs (270 to 278 atoms): 375 to 433 s each on one shared H100.", "r²SCAN relaxation of a form of the boundary, in our DFT code, 17 runs (266 to 278 atoms): 183 to 449 s each on 16 vCPUs (AMD EPYC, AMD EPYC 9R45, Intel Xeon, Intel Xeon 6975P-C, Intel Xeon Platinum 8488C).", "r²SCAN relaxation of the guest in the perfect crystal, in our DFT code (144 atoms): 9 s on one H200.", "r²SCAN single point of the perfect supercell, in our DFT code, 2 runs (144 atoms): 6 to 78 s each on one H200.", "r²SCAN single point of the guest in the perfect crystal, in our DFT code (144 atoms): 51 s on one H200.", "PBEsol relaxation of the bulk, in our DFT code (2 atoms): 6 s on 16 vCPUs (AMD EPYC).", "PBEsol single point of the guest in the perfect crystal, in our DFT code (144 atoms): 29 s on one H200.", "PBEsol single point of the perfect supercell, in our DFT code (144 atoms): 38 s on one H200.", "RPBE relaxation of the bulk, in our DFT code (2 atoms): 6 s on 16 vCPUs (AMD EPYC).", "RPBE single point of the guest in the perfect crystal, in our DFT code (144 atoms): 31 s on one H200.", "RPBE single point of the perfect supercell, in our DFT code (144 atoms): 51 s on one H200.", "r²SCAN single point of the bicrystal with its guests, in our DFT code (270 atoms): 112 s on one H100.", "r²SCAN single points of the grains' perfect crystals, in our DFT code (2 atoms): 16 s on one H200.", "PBEsol single point of the bicrystal with its guests, in our DFT code (270 atoms): 54 s on one H100.", "PBEsol single points of the grains' perfect crystals, in our DFT code (2 atoms): 19 s on one H200.", "RPBE single point of the bicrystal with its guests, in our DFT code (270 atoms): 59 s on one H100.", "RPBE single points of the grains' perfect crystals, in our DFT code (2 atoms): 11 s on one H200.", "r²SCAN single point of the bicrystal, in our DFT code (262 atoms): 112 s on one H200.", "PBEsol single point of the bicrystal, in our DFT code (262 atoms): 50 s on one H200.", "RPBE single point of the bicrystal, in our DFT code (262 atoms): 58 s on one H200.", "r²SCAN transmission in our DFT code, 2 runs (388 to 392 atoms): 241 to 249 s each on one H100.", "PBEsol transmission in our DFT code, 2 runs (388 to 392 atoms): 205 to 209 s each on one H100.", "LAK transmission in our DFT code, 2 runs (388 to 392 atoms): 288 to 301 s each on one H100."]}